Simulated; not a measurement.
{"formula": "CaRuBO5", "space_group": "C2/c", "property": "band gap and magnetic moments under pressure", "method": {"name": "r²SCAN, from cells of slightly less and more volume with the shape and atoms relaxed, at 0 K", "program": "dft", "known_error": "In our tests of r²SCAN on nine mostly stiff crystals without moments, the gap's dE/d ln V was on average 1.0 eV from the measured one and its dE/dP 7 meV per GPa, though a soft crystal's error per GPa can be many times that, and those tests say nothing of a magnet's slopes."}, "notes": ["The remaining notes are on the crystal's structure and ground state.", "r²SCAN can choose the wrong magnetic order, or give one to a crystal that really has none."], "caution": "Some of these results are doubtful; see the notes after them.", "values": {"gap_slope_with_pressure_meV_per_GPa": -1.6, "gap_slope_with_log_volume_eV": 0.26, "least_direct_gap_slope_with_log_volume_eV": -0.15, "log_moment_slope_with_log_volume": 0.37, "hydrostatic_bulk_modulus_GPa": 165}, "structure": {"cell": {"a": 6.307, "b": 8.358, "c": 6.933, "beta": 114.68}, "sites": [["Ca", "4e", 0, 0.3449, 0.25], ["Ru", "4a", 0, 0, 0], ["B", "4e", 0, 0.6895, 0.25], ["O", "4e", 0, 0.0773, 0.25], ["O", "8f", 0.1032, 0.2138, 0.6318], ["O", "8f", 0.1762, 0.4212, 0.9083]], "relaxed_in": "r²SCAN", "starting_structure": "a calculated one from the Alexandria database"}, "ground_state": {"method": "r²SCAN", "program": "dft", "energy_above_hull_meV_per_atom": 70, "band_gap_eV": 0.79, "magnetic_order": "antiferromagnetic"}, "notes_on_the_results": {"notes": ["With 2% less and more volume (steps of 0.02 in ln V), and the shape and atoms relaxed, in the same magnetic order, the pressure changes by +3.43 and −3.17 GPa, which is a bulk modulus of 165 GPa. Each 1% of volume changes a by 0.43%, b by 0.23% and c by 0.41%, and the angles too.", "The r²SCAN gap changes by −6 meV when squeezed and by +4 meV when stretched, so dE/d ln V is 0.26 eV and dE/dP is −1.6 meV per GPa.", "The least direct gap changes by +2 meV when squeezed and by −4 meV when stretched, so its dE/d ln V is −0.15 eV and its dE/dP is 0.9 meV per GPa.", "The integral of the spin density's size, which is 0.30 μB per atom, changes by −0.71% when squeezed and by +0.75% when stretched, so d ln m/d ln V is 0.37.", "Its elastic constants didn't settle whether the structure is mechanically stable, and these results are for it with its symmetry kept.", "A slope of under 1 eV in the volume is within the method's error, so even its sign is unsure.", "The remaining notes are on the crystal's structure and ground state.", "Without a U, the gap in r²SCAN of a compound with moments on an open d shell can be several times too narrow.", "The ground state leaves out spin–orbit coupling, which is strong on Ru, and can change or remove the moments, and with them the order and any gap."]}, "run_times": {"this_property": ["r²SCAN relaxation in a fixed cell, 7 runs (32 atoms, 144 k-points, spin-polarised): from 44 s (2 steps) to 2.4 min (5 steps) on 16 vCPUs (Intel Xeon), summing to 9.3 min.", "r²SCAN single point with band energies, 3 runs (32 atoms, 144 k-points, bands at 57 k-points, spin-polarised): 35 to 45 s each on 16 vCPUs, summing to 1.9 min.", "Together these used 3.0 vCPU-hours."]}}